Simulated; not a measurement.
{"formula": "Ca2InBiSb", "space_group": "P2_1/m", "property": "optical response and colour of a metal", "method": {"name": "r²SCAN+rVV10", "program": "dft", "known_error": "In our tests on 21 metals, its reflectance near 633 nm missed the measured one by 4 percentage points in the median, but by 19 to 28 in copper, TiN and AuAl₂, and in an earlier test by 38 in VN."}, "notes": ["The spectrum is that of independent particles, without local fields or spin–orbit coupling. The free electrons' damping isn't calculated, but taken as 0.1 eV. The transitions between bands are smeared by 0.1 eV, and their lifetimes, which would smooth peaks and dips, are left out.", "A reflectance is a flat surface's at normal incidence, and the colour is that of its mirror reflection in daylight. They and ε are means over polarisations. The film is free-standing and has that mean ε, and the sunlight is AM1.5G. The sphere is far smaller than the wavelength, and a value for a range is a mean over photon energy. The dip is the lowest clear local minimum from 390 to 750 nm, and its place is only rough.", "The lowest plasmon is taken as the first energy at which ε₁ rises through zero with an ε₂ under 2, or under 5 if that zero is sharp. The strongest peak of energy loss can lie far higher. Over 8 eV ε₁ often grazes zero, so the plasmon can be many eV wide, and another zero could have counted. Its energy hasn't been tested against measurement."], "structure": {"cell": {"a": 8.662, "b": 4.512, "c": 8.73, "beta": 116.11}, "sites": [["Ca", "2e", 0.037, 0.25, 0.3213], ["Ca", "2e", 0.5726, 0.25, 0.7089], ["In", "2e", 0.6152, 0.25, 0.0837], ["Bi", "2e", 0.1488, 0.25, 0.9937], ["Sb", "2e", 0.7237, 0.25, 0.4408]], "relaxed_in": "r²SCAN+rVV10", "starting_structure": "a calculated one from the Alexandria database"}, "values": {"unscreened_plasma_energy_of_free_electrons_eV": 4.07, "least_unscreened_plasma_energy_over_polarisations_eV": 0.52, "polarisation_of_plasmon_and_onset": "in the direction in which the crystal conducts best", "lowest_plasmon_eV": 12.27, "interband_onset_eV": null, "reflectance_percent": {"450 nm": 39, "550 nm": 41, "633 nm": 47, "650 nm": 47}, "permittivity_at_633_nm": {"ε1": 4.6, "ε2": 8.9}, "dip_in_reflectance": {"wavelength_nm": 460, "reflectance_percent": 39}, "interband_ε2": {"0.5 eV": 35, "0.75 eV": 20, "1 eV": 12, "1.25 eV": 8.9, "1.5 eV": 7.4, "2 eV": 8.6, "3 eV": 12, "5 eV": 7.4}, "colour_CIELAB": {"L*": 71, "a*": 3, "b*": 3, "C*": 4}, "sunlight_absorbed_by_an_opaque_piece_percent": 48, "daylight_through_a_10_nm_film_percent": 41, "width_of_hyperbolic_range_eV": 0.78, "absorption_of_a_small_sphere_in_water_um2_per_um3": {"400 to 700 nm": 20, "700 to 1350 nm": 7.0}, "mean_interband_ε2_from_800_to_2500_nm": 16}, "ground_state": {"method": "r²SCAN+rVV10", "program": "dft", "energy_above_hull_meV_per_atom": 32, "magnetic_order": "none"}, "notes_on_the_results": {"notes": ["The free electrons' plasma energy is 4.07 eV (5.2 along a, 4.7 along b and 0.5 perpendicular to the ab plane). The plasmon is given for light polarised in the direction in which the crystal conducts best. That polarisation's ε₁ first rises through zero at 2.37 eV, but with an ε₂ of 7.4 that is too damped to count as a plasmon. The lowest zero that is sharp, or has little loss, is the plasmon at 12.27 eV.", "Up to 8 eV, the mean ε₂ of the transitions between bands has local peaks of 41 at 0.6 eV and 13 at 3.3 eV. For light polarised in the direction in which the crystal conducts best, the ε₂ of the transitions between bands is already over 1 at 0.3 eV, the lowest energy that is looked at, so no onset is given. A clear window, in which it stays under 1 just above the plasmon, is looked for only where the plasmon lies under 5 eV.", "At 633 nm, by axis, ε is −3.4 + 7.9i along a, −2.2 + 9.7i along b and 20 + 9.0i perpendicular to the ab plane. Depending on the polarisation, the reflectance runs from 43 to 50%, a contrast of 7 points.", "The absorption of a small sphere of it in water has no strong, clear peak between 0.5 and 5 eV, but rises to 72 μm² per μm³ by 5 eV. The sphere's plasmon needs ε₁ near −3.5 and a small ε₂.", "From 0.63 eV to 1.41 eV the crystal is hyperbolic: ε₁ is negative for one polarisation and positive for another, and in both larger in size than ε₂. The loss matters least at 0.96 eV, where ε is −34 + 17i along a and 17 + 2.0i perpendicular to the ab plane. Its lower end is set by the negative ε₁, and just beyond it ε is −50 + 52i along b. Its upper end is set by the negative ε₁, and just beyond it ε is −9.6 + 9.7i along a."]}, "run_times": {"this_property": ["r²SCAN+rVV10 single point with independent-particle optics (10 atoms, 200 k-points, 100-point k-mesh for the optics, 167 bands, k·p interpolation between the k-points): 63 s on 16 vCPUs (AMD EPYC)."]}}